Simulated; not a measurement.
{"formula": "Hf3AlO", "space_group": "Cmcm", "property": "optical response and colour of a metal", "method": {"name": "r²SCAN", "program": "dft", "known_error": "In our tests on 21 metals, its reflectance near 633 nm missed the measured one by 4 percentage points in the median, but by 19 to 28 in copper, TiN and AuAl₂, and in an earlier test by 38 in VN."}, "notes": ["The spectrum is that of independent particles, without local fields or spin–orbit coupling. The free electrons' damping isn't calculated, but taken as 0.1 eV. The transitions between bands are smeared by 0.1 eV, and their lifetimes, which would smooth peaks and dips, are left out.", "A reflectance is a flat surface's at normal incidence, and the colour is that of its mirror reflection in daylight. They and ε are means over polarisations. The film is free-standing and has that mean ε, and the sunlight is AM1.5G. The sphere is far smaller than the wavelength, and a value for a range is a mean over photon energy.", "The lowest plasmon is taken as the first energy at which ε₁ rises through zero with an ε₂ under 2, or under 5 if that zero is sharp. The strongest peak of energy loss can lie far higher. Over 8 eV ε₁ often grazes zero, so the plasmon can be many eV wide, and another zero could have counted. Its energy hasn't been tested against measurement."], "values": {"unscreened_plasma_energy_of_free_electrons_eV": 3.72, "least_unscreened_plasma_energy_over_polarisations_eV": 2.34, "polarisation_of_plasmon_and_onset": "along a", "lowest_plasmon_eV": 17.35, "interband_onset_eV": null, "reflectance_percent": {"450 nm": 46, "550 nm": 49, "633 nm": 47, "650 nm": 48}, "permittivity_at_633_nm": {"ε1": 3.2, "ε2": 16}, "interband_ε2": {"0.5 eV": 45, "0.75 eV": 39, "1 eV": 29, "1.25 eV": 22, "1.5 eV": 18, "2 eV": 16, "3 eV": 13, "5 eV": 7.1}, "colour_CIELAB": {"L*": 75, "a*": -1, "b*": 2, "C*": 2}, "sunlight_absorbed_by_an_opaque_piece_percent": 46, "daylight_through_a_10_nm_film_percent": 28, "width_of_hyperbolic_range_eV": 0.0, "absorption_of_a_small_sphere_in_water_um2_per_um3": {"400 to 700 nm": 16, "700 to 1350 nm": 6.8}, "mean_interband_ε2_from_800_to_2500_nm": 30}, "structure": {"cell": {"a": 3.293, "b": 11.377, "c": 8.796}, "sites": [["Hf", "4c", 0, 0.0432, 0.25], ["Hf", "8f", 0, 0.3631, 0.0461], ["Al", "4c", 0, 0.7417, 0.25], ["O", "4a", 0, 0, 0]], "relaxed_in": "r²SCAN", "starting_structure": "a calculated one from the Alexandria database"}, "ground_state": {"method": "r²SCAN", "program": "dft", "energy_above_hull_meV_per_atom": 54, "magnetic_order": "none"}, "notes_on_the_results": {"notes": ["The free electrons' plasma energy is 3.72 eV (4.9 along a, 2.3 along b and 3.4 along c). The plasmon is given for light polarised along a, where the crystal conducts best. That polarisation's ε₁ first rises through zero at 1.43 eV, but with an ε₂ of 11 that is too damped to count as a plasmon. The lowest zero that is sharp, or has little loss, is the plasmon at 17.35 eV.", "For light polarised along a, the ε₂ of the transitions between bands is already over 1 at 0.3 eV, the lowest energy that is looked at, so no onset is given. A clear window, in which it stays under 1 just above the plasmon, is looked for only where the plasmon lies under 5 eV.", "At 633 nm, depending on the polarisation, it reflects 43% along a, 51% along b and 48% along c, a contrast of 9 points by the unrounded values.", "The absorption of a small sphere of it in water has no strong, clear peak between 0.5 and 5 eV, but rises to 65 μm² per μm³ by 5 eV. The sphere's plasmon needs ε₁ near −3.5 and a small ε₂.", "From 4.94 eV to 8 eV, the highest that is looked at, ε₁ is negative for one polarisation and positive for another, and that is the widest of several such stretches. But to count as hyperbolic it has to be larger in size than ε₂ in both, and no such range is 0.05 eV wide. Within that stretch it comes nearest at 7.10 eV, where ε is 1.2 + 4.8i along a, −0.12 + 5.4i along b and −1.3 + 5.7i along c."]}, "run_times": {"this_property": ["r²SCAN single point with independent-particle optics (10 atoms, 432 k-points, 216-point k-mesh for the optics, 169 bands, k·p interpolation between the k-points): 2.2 min on 4 vCPUs (AMD EPYC)."]}}